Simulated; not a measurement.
{"material": "amorphous Fe₄₅Co₃₅B₁₅Zr₅", "nominal_atomic_percent": {"B": 15.0, "Co": 35.0, "Fe": 45.0, "Zr": 5.0}, "how_its_cells_were_made": "The learned potential PET-OMat-S 1.0 cooled 4 melts of about 100 atoms (starting temperature 2600 to 3000 K) at 71 to 83 K/ps, with its pressure corrected to DFT's, to 45% of their starting temperature, and then to 300 K in a few ps. VASP, in r²SCAN at one k-point, with collinear spin from a ferromagnetic start, then relaxed each glass's atoms and volume at 0 K. So fast a quench leaves more disorder than a real glass has, and the composition may really crystallise or unmix.", "cell": "Number 2 of 4. One cell's values scatter about the glass's.", "atoms_in_the_cell": {"B": 15, "Co": 35, "Fe": 45, "Zr": 5}, "structure": {"method": "A learned potential's quench, relaxed in r²SCAN by VASP.", "cubic_cell_side_angstrom": 10.357, "positions_angstrom": {"B": [[4.95, 10.02, 3.21], [2.54, 8.96, 5.54], [8.83, 7.99, 3.23], [8.97, 2.09, 9.96], [9.96, 5.41, 9.39], [6.07, 3.66, 6.07], [1.9, 1.05, 1.05], [0.05, 3.97, 3.1], [6.36, 4.04, 9.97], [1.78, 6.39, 1.24], [4.73, 9.88, 7.57], [3.14, 3.28, 2.5], [9.07, 8.47, 9.86], [7.92, 0.16, 7.59], [1.71, 7.62, 9.17]], "Co": [[10.2, 4.84, 7.34], [8.3, 0.74, 1.72], [7.11, 2.5, 2.75], [6.57, 0.42, 4.3], [4.11, 8.08, 6.52], [9.46, 6.19, 2.44], [8.07, 8.66, 5.13], [5.33, 8.33, 8.79], [7.44, 2.71, 5.0], [7.07, 2.24, 0.24], [0.25, 0.88, 5.36], [0.3, 7.25, 0.32], [1.56, 2.31, 6.88], [9.58, 1.99, 3.5], [8.55, 4.28, 3.66], [9.22, 9.98, 3.65], [2.55, 7.01, 4.76], [5.68, 0.85, 1.66], [8.45, 4.19, 9.91], [3.61, 6.99, 10.22], [1.55, 5.24, 3.07], [0.57, 8.78, 5.04], [9.08, 7.05, 6.37], [1.72, 2.86, 4.08], [4.89, 8.66, 1.54], [6.25, 0.36, 8.78], [3.82, 4.95, 3.56], [0.04, 0.96, 0.46], [3.68, 1.18, 7.86], [7.81, 6.55, 4.28], [2.9, 4.73, 1.08], [9.66, 9.39, 7.01], [3.16, 7.0, 2.46], [5.21, 2.5, 9.15], [4.36, 4.67, 9.68]], "Fe": [[8.09, 5.77, 8.23], [6.42, 9.37, 6.54], [4.39, 10.33, 10.1], [6.38, 6.94, 6.85], [8.44, 6.64, 0.11], [3.41, 2.29, 0.35], [10.02, 1.23, 7.95], [2.99, 9.15, 3.53], [1.68, 10.18, 7.02], [7.77, 8.38, 8.25], [4.83, 5.38, 5.69], [4.27, 3.38, 7.06], [0.96, 0.35, 2.91], [6.14, 6.4, 9.82], [0.33, 4.89, 0.91], [7.9, 4.9, 5.96], [1.27, 2.82, 1.75], [9.18, 3.05, 1.49], [8.51, 0.11, 9.53], [7.07, 9.31, 2.66], [0.77, 7.77, 2.92], [8.38, 0.78, 5.73], [2.46, 0.81, 4.95], [5.15, 3.42, 1.53], [9.92, 3.22, 5.55], [5.87, 1.37, 6.61], [4.44, 10.16, 5.38], [9.43, 8.99, 1.43], [6.04, 4.74, 7.9], [10.28, 5.87, 4.75], [7.3, 4.72, 1.52], [1.85, 1.03, 9.3], [0.46, 9.36, 9.11], [6.22, 4.8, 3.74], [7.14, 7.05, 2.05], [10.05, 7.19, 8.43], [3.03, 8.99, 8.58], [1.71, 5.6, 9.19], [5.04, 5.94, 1.64], [3.91, 6.2, 7.91], [3.36, 0.98, 2.44], [1.53, 7.55, 6.97], [6.93, 8.98, 0.23], [2.58, 3.45, 8.68], [0.3, 3.23, 9.38]], "Zr": [[7.81, 2.75, 7.84], [2.15, 9.04, 0.88], [2.15, 4.75, 6.0], [4.73, 2.46, 4.27], [5.34, 7.64, 4.14]]}}, "density": {"method": "The volume that VASP's r²SCAN gave after the learned potential's quench.", "known_error": "Against 31 measured amorphous metals it was 3% high on average, and its root-mean-square error in a change was 9%.", "g_per_cm3": 7.76}}